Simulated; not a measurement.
{"formula": "PbCO3", "space_group": "Pnma", "property": "relaxed structure and ground state", "method": {"name": "MS2", "program": "VASP 6.6.1", "in_general": "The crystal is relaxed with density functional theory in VASP, a plane-wave PAW code, using MS2, a meta-GGA functional, with spin. DFT starts from a learned potential's guess (PET-MAD or PET-OMat) where that lies near the starting structure, and from the starting structure too where the guess goes far. A few collinear magnetic orders are tried wherever a moment survives, and the relaxation keeps the starting symmetry unless such an order lowers it. All this is at 0 K, for perfectly ordered crystals, without zero-point energy, spin–orbit coupling, a Hubbard U or long-range dispersion forces. VASP gives the energies, forces and stresses, and our own optimiser moves the atoms and the cell, with the stress corrected for the finite cutoff. In our tests, runs on one structure settled in states up to 0.17 eV per atom apart, and volumes were up to 8% too small.", "caveats": ["Spin–orbit coupling, which is left out, may narrow this gap. In our tests on 186 insulators with lead, pooled over methods from PBE and r²SCAN to hybrids and G₀W₀, it took 0.3 eV off the gap in the median, and up to 1.4."]}, "values": {"volume_Å3_per_atom": 13.41, "density_g_per_cm3": 6.62, "formation_energy_eV_per_atom": -1.351, "band_gap_eV": 3.55, "least_direct_gap_eV": 3.64, "magnetic_order": "none"}, "structure": {"cell": {"a": 6.122, "b": 5.161, "c": 8.487}, "sites": [["Pb", "4c", 0.247, 0.25, 0.0826], ["C", "4c", 0.0886, 0.25, 0.7384], ["O", "4c", 0.0976, 0.25, 0.5865], ["O", "8d", 0.0909, 0.0337, 0.8144]], "relaxed_in": "MS2", "starting_structure": "a measured one from the Crystallography Open Database", "before_relaxation": {"space_group": "Pnma", "cell": {"a": 6.141, "b": 5.179, "c": 8.492}, "sites": [["Pb", "4c", 0.2456, 0.25, 0.083], ["C", "4c", 0.0872, 0.25, 0.7378], ["O", "4c", 0.0965, 0.25, 0.587], ["O", "8d", 0.0889, 0.0356, 0.814]]}}, "measured": ["Measured at an unlisted temperature: a = 6.141 Å, b = 5.179 Å and c = 8.492 Å (Chevrier et al., Zeitschrift für Kristallographie, 1992; COD 9008411). The relaxed volume is 0.7% smaller. In the measured cell, the relaxed fractional coordinates put every atom within 0.02 Å of its measured place."], "notes_on_the_results": {"notes": ["Relaxed PbCO₃: space group Pnma, 20 atoms in the primitive cell, 13.41 Å³ per atom, 6.62 g/cm³", "Neighbours: Pb has 9 O at 2.58 to 2.75 Å. C has 3 O at 1.29 Å. O1 has 1 C at 1.29 Å and 3 Pb (1 at 2.58 and 2 at 2.75 Å). O2 has 1 C at 1.29 Å and 3 Pb (1 at 2.65, 1 at 2.68 and 1 at 2.71 Å). The shortest Pb–C distance is 3.07 Å.", "Formation energy: −1.351 eV per atom, from fcc Pb (space group Fm-3m), graphite (space group P6_3/mmc) and O₂ molecules.", "Magnetism: no moments survive from a start with parallel spins.", "Band gap (MS2): 3.55 eV, indirect, from a point near k = (0, 0.27, 0) to Γ. The least direct gap is 3.64 eV, at Γ. Spin–orbit coupling, which is left out, may narrow this gap. In our tests on 186 insulators with lead, pooled over methods from PBE and r²SCAN to hybrids and G₀W₀, it took 0.3 eV off the gap in the median, and up to 1.4. Here k is in the reciprocal axes of the conventional cell."]}, "run_times": {"this_calculation": ["VASP, MS2 single point (20 atoms, 24 k-points, spin-polarised, light settings): 9.3 min on 4 vCPUs (AMD EPYC).", "The learned potential PET-OMat, finite-difference Hessian to precondition DFT's relaxation, 2 runs (20 atoms): 10 to 14 s each on 4 vCPUs (AMD EPYC).", "VASP, MS2 relaxation, 2 runs (20 atoms): 4.4 min (72 k-points, 3 steps) and 5.6 min (24 k-points, 4 steps) on 16 vCPUs (AMD EPYC).", "VASP, MS2 single point with band energies (20 atoms, 36 k-points, bands at 91 k-points): 8.6 min on 16 vCPUs (AMD EPYC).", "Together these used 5.6 vCPU-hours."]}}